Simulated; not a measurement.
{"step": "Hf(NH3)F3* → Hf(NH3)F2* + F*", "face": "HfN(100)", "about": "Part of a network of reactions for the thermal atomic layer deposition of HfN on itself. The slab was cut from the crystal at rev-vdW-DF2's lattice (a = 4.529 Å), and is 6.9 Å thick, with its lowest 50% of atoms held and Hf and N outermost. In rev-vdW-DF2 it had the lowest surface energy of 6 endings with the film's own formula, of 6 low-index faces that aren't polar, each in its smallest cell. In rev-vdW-DF2's tests of this slab with Cl, CO and an adatom, a finer k-mesh than the energies' moved an energy of adsorption by up to 0.02 eV (1.1%), a wider cell (where the site was the same) by 0.01 eV (0.6%), and more held layers by 0.07 eV (3.0%), where the percentages are of those energies' mean size. Its low work function can bring the program's warning of density in the vacuum, but 7.5 Å more vacuum moved the energies of NH₃, NH₂ and Br by at most 0.001 eV (0.1% of their binding). Vibrations are taken on a rigid slab, so by the reduced mass the stretch of a bond to one of its N, other than H's, can be a quarter or more too low.", "method": "Plane-wave PAW DFT in our DFT code. rev-vdW-DF2 made the structures and vibrations, from starts that learned potentials proposed, and r²SCAN+rVV10, optB88-vdW and RPBE are single points on those structures. optB88-vdW is close kin to rev-vdW-DF2, so their agreement shows little, and RPBE has no dispersion, so it binds large fragments too weakly. A star marks what is adsorbed. Each fragment is alone in its cell on a clean face, where a film that grows is crowded and rough. Energies are electronic, with no zero-point energy unless they say so. The slab is Hf40N40, with its lowest 40 atoms held, in a cell of 1.03 nm² by 25 Å, with a dipole correction. Its k-mesh is 2×2 shifted for structures and 3×3 for energies, which are extrapolated from a Gaussian smearing of 0.2 eV. Each energy had a search for lower electronic states. rev-vdW-DF2's also tested for a magnet, and the other methods have spin only where it found one. Wavenumbers are with the slab held still, so by the reduced mass the stretch of a bond to one of its atoms is too low, by up to about half where that atom is much the lighter. Reactants and products are each at their lowest found, and apart, from runs that aren't among those timed here. Atoms count as bonded within 1.22 times the sum of their covalent radii plus 0.1 Å, and hollows of different stacking aren't told apart.", "search": "The learned potential PET-MAD began 18 scans and 40 guesses with the bonds half made, and refined the lowest, which it also tried at 24 other places. Another learned potential climbed from 32 copies of the lowest tops. DFT tried 2 of the lowest paths, and a lower one may exist. Moves between sites and conformers are taken to be faster than the step. One calculator jumped between all these structures, which is the likely cause of any warning on its trajectory's energy.", "known_errors": ["Against 15 barriers of small molecules on Ru, Rh, Ir and NiAl, derived from measurements (three are those of functionals that match molecular beams, one of them RPBE), the mean absolute error was 0.41 eV (46% of the mean size) in rev-vdW-DF2, 0.50 (55%) in r²SCAN+rVV10, 0.35 (39%) in optB88-vdW and 0.16 (18%) in RPBE. On average rev-vdW-DF2 put the 7 from the gas 0.56 eV (77%) too low, the 5 splittings on the surface 0.29 eV (31%) too low and the 3 recombinations 0.28 eV (22%) too high. In rev-vdW-DF2, 29 differences between them of over 0.2 eV (0.87 on average) were 58% off, and 86% had the right sign. So rev-vdW-DF2 missed our pass mark (0.2 eV and 25%, with differences under 50% off and 85% right in sign). RPBE met it. Trends between faces are barely tested. No measured case had a halogen, a precursor or a large ligand, or was on Mo or a silicide.", "In all 26 whole reactions that were checked against tabulated enthalpies (of metal halides, carbonyls and RuO₄), all four methods put the way from the gaseous precursor to the film too far uphill, by a mean 1.6 to 1.9 eV a molecule (47% to 57% of the mean size). Their spread doesn't show this error, and how it's shared among the steps is unknown.", "A random 162 steps were searched again on PET-MAD alone, about three times as hard and from another seed. In rev-vdW-DF2 its top was over 0.1 eV lower (about 14% of a typical barrier) in 24, and that much higher in 11. Only 10 of the lower ones were converged saddles that lead to the products, and those were at most 0.5 eV lower.", "As a test of the program alone, VASP made r²SCAN+rVV10 single points on the same structures for 1099 steps of smaller fragments without spin. Its barriers differed from our DFT code's by a mean 0.004 eV (0.6% of their mean size), and by at most 0.03."], "outcome": "The top is a saddle that was converged on DFT's forces, with a negative curvature along its mode. DFT relaxations from its two sides gave the structures before and after it. Those could stop at 0.05 eV/Å, so either may be a shelf and no true minimum.", "top_above_the_reactants_eV": {"rev-vdW-DF2": 0.71, "r²SCAN+rVV10": 0.7, "optB88-vdW": 0.67, "RPBE": 0.72, "range": "0.05 eV, 7% of their mean size (0.04 eV without RPBE)"}, "reaction_energy_eV": {"rev-vdW-DF2": 0.04, "r²SCAN+rVV10": -0.02, "optB88-vdW": -0.01, "RPBE": -0.15, "range": "0.19 eV, of values near zero (0.06 eV without RPBE)", "signs": "differ, but only by RPBE's"}, "rates": {"about": "By transition-state theory, at kT/h over the highest in free energy of the top and the two sides, with no tunnelling, diffusion or count of equivalent paths. Where two fragments meet, a constant is per site, and is to be multiplied by both coverages. The adsorbate's atoms vibrate harmonically on a rigid slab, with imaginary modes and those under 50 cm⁻¹ raised to that, which understates the entropy of what is loosely bound.", "°C": [200, 300, 400], "forward": {"rev-vdW-DF2_zero_point_change_to_the_top_eV": 0.03, "rev-vdW-DF2_prefactor_over_the_top_at_300_°C_per_s": "9.6e+11", "log10_rate_constant_per_s": {"rev-vdW-DF2": [4.0, 5.4, 6.4], "r²SCAN+rVV10": [4.2, 5.6, 6.5], "optB88-vdW": [4.5, 5.8, 6.7], "RPBE": [4.0, 5.4, 6.4], "range": [0.5, 0.4, 0.3], "range_without_RPBE": [0.5, 0.4, 0.3]}}, "backward": {"rev-vdW-DF2_zero_point_change_to_the_top_eV": 0.01, "rev-vdW-DF2_prefactor_over_the_top_at_300_°C_per_s": "1.4e+11", "log10_rate_constant_per_s": {"rev-vdW-DF2": [3.8, 5.1, 6.0], "r²SCAN+rVV10": [3.4, 4.7, 5.7], "optB88-vdW": [3.8, 5.1, 5.9], "RPBE": [1.8, 3.4, 4.5], "range": [2.0, 1.7, 1.5], "range_without_RPBE": [0.4, 0.4, 0.3]}}}, "in_rev-vdW-DF2": {"apart": {"Hf(NH3)F3*": "Hf to 4 Hf and 1 N; F to 1 Hf (×3)", "Hf(NH3)F2*": "Hf to 4 Hf and 1 N; F to 1 Hf (×2)", "F*": "F to 1 Hf"}, "along_the_path": {"before": {"eV_against_the_top_on_the_structures_mesh": -0.73, "parting_Hf1–F3_Å": 2.15, "bonded": "Hf to 4 Hf and 1 N; F to 1 Hf (×3)"}, "top": {"eV_against_the_top_on_the_structures_mesh": 0.0, "parting_Hf1–F3_Å": 3.42, "bonded": "Hf to 4 Hf and 1 N; F to 1 Hf (×2); F to 2 Hf"}, "after": {"eV_against_the_top_on_the_structures_mesh": -0.69, "parting_Hf1–F3_Å": 5.03, "bonded": "Hf to 4 Hf and 1 N; F to 1 Hf (×3)"}}, "at_the_top": {"bonds_to_the_slab_Å": {"Hf1–N(s)": [2.06], "Hf1–Hf(s)": [3.08, 3.13, 3.14, 3.17], "F2–Hf(s)": [2.27], "F3–Hf(s)": [2.21, 2.65], "F4–Hf(s)": [2.23]}, "own_bonds_Å": {"Hf1–F2": 2.05, "Hf1–F4": 2.08, "Hf1–N5": 2.36, "N5–H6": 1.02, "N5–H7": 1.04, "N5–H8": 1.03}, "bader_charge_e": -0.9, "bader_charges_e": {"Hf1": 1.46, "F2": -0.79, "F3": -0.82, "F4": -0.79, "N5": -1.13, "H6": 0.37, "H7": 0.46, "H8": 0.36}, "work_function_eV": {"clean": 2.87, "with_it": 2.48}, "d_band_centre_of_the_bonded_atoms_when_clean_eV": 1.44, "largest_move_of_a_slab_atom_Å": 0.25, "wavenumbers_cm-1": "51i 73 91 94 140 143 158 166 208 247 254 289 302 320 417 441 536 621 1199 1575 1619 3098 3364 3448", "structure_Å": "Hf1 0.00 0.00 2.04; F2 0.93 1.82 2.19; F3 2.51 -2.32 1.88; F4 -0.91 -1.87 2.14; N5 1.10 -0.90 3.93; H6 1.72 -0.29 4.46; H7 1.70 -1.57 3.39; H8 0.54 -1.44 4.59; Hf(s) 2.09 -1.11 0.07; Hf(s) -1.06 -2.07 -0.07; Hf(s) 1.03 2.08 -0.06; Hf(s) -2.12 1.06 -0.06; N(s) -0.02 0.01 -0.01; Hf(s) 3.02 -4.03 -0.08"}}, "run_times": ["a search for a fragment's poses with the learned potential PET-MAD (88 atoms): 712 s on 16 vCPUs (AMD EPYC).", "a search for a step's saddles with the learned potential PET-MAD (88 atoms): 2,305 s on 16 vCPUs (AMD EPYC).", "rev-vdW-DF2 search for a saddle and its ends in our DFT code, with the learned potential PET-MAD choosing the steps (88 atoms): 1,600 s on 16 vCPUs (AMD EPYC).", "rev-vdW-DF2 relaxation of a slab in our DFT code (80 atoms): 41 s on 16 vCPUs (AMD EPYC).", "rev-vdW-DF2 single point on a slab in our DFT code, with a search for lower electronic states, 3 runs (80 to 88 atoms): 50 to 1,205 s each on 16 vCPUs (AMD EPYC, Intel Xeon).", "r²SCAN+rVV10 single point on a slab in our DFT code, with a search for lower electronic states, 2 runs (80 to 88 atoms): 185 to 251 s each on 16 vCPUs (AMD EPYC).", "optB88-vdW single point on a slab in our DFT code, with a search for lower electronic states, 2 runs (80 to 88 atoms): 68 s each on 16 vCPUs (AMD EPYC).", "RPBE single point on a slab in our DFT code, with a search for lower electronic states, 2 runs (80 to 88 atoms): 60 to 113 s each on 16 vCPUs (AMD EPYC, Intel Xeon).", "searches for saddles and their ends with a learned potential, and not DFT (88 atoms): 37 s on one shared H100.", "rev-vdW-DF2 force constants of an adsorbate by finite differences in our DFT code, 2 runs (88 atoms): 546 to 565 s each on 16 vCPUs (AMD EPYC, Intel Xeon)."]}